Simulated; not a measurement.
{"formula": "BaSrGdSbO6", "space_group": "P-1", "property": "magnetic ground state among collinear orders", "method": {"name": "r²SCAN", "program": "dft", "known_error": "On compounds whose moments are Gd's in our tests, it told rightly whether a magnet has a net moment or is an antiferromagnet in 74 of 88, and gave a net moment to 14 of the 68 antiferromagnets. Its competing phases and elements may have used any of our builds. Put on one zero, their energies agreed within 0.13 meV per atom in nine of ten, but about one magnetic run in fifty ended in another state."}, "notes": ["The moments are spins alone, and a site's is that within a sphere whose radius is about 0.4 of its atom's shortest bond.", "A label such as Gd1 counts that element's sites, in the structure's order.", "The values with spin–orbit coupling rest on a further run, with no atom moved and the spins started along c. All the others leave it out.", "The gap in r²SCAN is typically 20 to 30% too narrow, by our tests."], "caution": "Some of these results are doubtful; see the notes after them.", "structure": {"cell": {"a": 5.947, "b": 5.952, "c": 8.394, "alpha": 89.78, "beta": 89.76, "gamma": 89.76}, "sites": [["Ba", "2i", 0.0111, 0.5044, 0.7505], ["Sr", "2i", 0.481, 0.0017, 0.2512], ["Gd", "1a", 0, 0, 0], ["Gd", "1h", 0.5, 0.5, 0.5], ["Sb", "1b", 0, 0, 0.5], ["Sb", "1e", 0.5, 0.5, 0], ["O", "2i", 0.0366, 0.9523, 0.2665], ["O", "2i", 0.212, 0.2566, 0.4836], ["O", "2i", 0.2469, 0.2846, 0.0209], ["O", "2i", 0.2629, 0.7966, 0.54], ["O", "2i", 0.2895, 0.7559, 0.9581], ["O", "2i", 0.4844, 0.5657, 0.2332]], "relaxed_in": "r²SCAN", "starting_structure": "a calculated one from the Alexandria database"}, "values": {"magnetic_order": "ferrimagnetic", "kind_of_order_is_decided_in_this_method": false, "net_moment_μB_per_formula_unit": 0.0, "site_moments_μB": {"Gd1": 6.83, "Gd2": -6.83}, "with_spin_orbit": {"sizes_of_spin_moments_μB": {"Gd": 6.8}}, "without_it_on_the_same_k_points": {"sizes_of_spin_moments_μB": {"Gd": 6.83}}, "list_of_orders": [{"order": "spins opposed in 2/3 of the Gd1–Gd2 pairs at 5.93 Å and all of the Gd1–Gd1 pairs at 5.95 Å", "energy_meV_per_magnetic_atom": -0.2}, {"order": "the ground state's order (spins opposed in all of the Gd1–Gd2 pairs at 5.93 Å and none of the Gd1–Gd1 pairs at 5.95 Å)", "energy_meV_per_magnetic_atom": -0.2}, {"order": "spins opposed in 1/3 of the Gd1–Gd2 pairs at 5.93 Å and all of the Gd1–Gd1 pairs at 5.95 Å", "energy_meV_per_magnetic_atom": -0.2}, {"order": "parallel spins", "energy_meV_per_magnetic_atom": 0}]}, "ground_state": {"method": "r²SCAN", "program": "dft", "energy_above_hull_meV_per_atom": 14}, "notes_on_the_results": {"notes": ["By their coarse meshes of k-points, the list's energies can be several meV off.", "The lowest orders that were compared lie within 1 meV per magnetic atom of each other, so in this method the crystal would order only below about 10 K, if at all, unless other pairs of spins couple more strongly.", "The magnetic order is undecided, since the lowest states are too close to rank with confidence. One of them has a net moment of 7.0 μB per formula unit, and the values are for another. Its opposed Gd moments are equal, as in an antiferromagnet, and it counts as ferrimagnetic only because no symmetry relates their sites. Spins are opposed in all of the Gd1–Gd2 pairs at 5.93 Å and in none of the Gd1–Gd1 pairs at 5.95 Å.", "This is the lowest state found from 12 collinear starts. The list's distances and energies, per Gd, are from rougher runs with fewer k-points, on the structure relaxed from parallel spins. With the full k-points, and relaxed only where that promised a gain, this state lies 0.2 meV per Gd below parallel spins. Relaxing this order promised next to no gain, so its structure is the one to which the parallel start relaxed. The gap depends on the order: in r²SCAN and on the same k-points, another state, with a net moment of 7.0 μB per formula unit, has a gap that is 0.13 eV narrower. In the rougher runs, an opposed order at −0.1 meV per Gd has a gap in r²SCAN that is 0.20 eV wider than parallel spins'. The list leaves out further states, from −0.2 up."]}}